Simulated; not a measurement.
{"formula": "ScIn(BO3)2", "space_group": "R-3", "property": "point defect", "of": {"defect": "F on O's site"}, "method": {"name": "r²SCAN supercell at one k-point, searched from several starting structures in PBEsol, corrected for its size, and set against HSE06's band edges", "program": "VASP 6.6.1, with our DFT code for the band edges and the permittivity, and pydefect 0.10.1 for the correction"}, "notes": ["Charges from +1 to −1 were calculated, in a supercell of 80 atoms whose images lie 9.6 Å apart. There, at one mean-value k-point, away from Γ, VASP relaxed eight defect structures with PBEsol, and then, with r²SCAN, the best at each charge that the defect held. A relaxation stops, often at its first step in the second functional, once it is predicted to gain under 4 meV more in the first or 8 meV in the second, and that gain is counted. One that runs out of steps may have up to 50 meV left. The size correction (after Kumagai and Oba) uses a static permittivity of 10.4 to 10.9 by axis.", "The remaining notes are on the crystal's structure and ground state.", "The gap in r²SCAN is typically 20 to 30% too narrow, by our tests."], "caution": "Some of these results are doubtful; see the notes after them.", "structure": {"cell": {"a": 4.804, "c": 15.387}, "sites": [["Sc", "3a", 0, 0, 0], ["In", "3b", 0, 0, 0.5], ["B", "6c", 0, 0, 0.2503], ["O", "18f", 0.0084, 0.2907, 0.7493]], "relaxed_in": "r²SCAN", "starting_structure": "a calculated one, made by putting other elements into a structure from the Materials Project or the Crystallography Open Database and relaxing it with the learned potential PET-OMat"}, "values": {"host_band_gap_eV": 5.97, "stable_charges": [1], "further_charges_may_be_stable": true, "transition_levels": [], "formation_energy_with_fermi_level_at_valence_band_top_eV": {"+1": -2.29}, "formation_energy_with_fermi_level_in_mid_gap_eV": 0.7, "growth_for_these_energies": {"favours_the_defect": "most", "chemical_potentials_from_elements_at_0_K_eV": {"F": -4.02, "O": -3.32}, "in_equilibrium_with": ["elemental In", "solid InBO₃ from the Materials Project", "solid ScF₃ from the Materials Project", "solid Sc₃B₅O₁₂ from the Materials Project"]}}, "ground_state": {"method": "r²SCAN", "program": "our DFT code", "energy_above_hull_meV_per_atom": 0, "magnetic_order": "none"}, "notes_on_the_results": {"notes": ["Aligned by the mean electrostatic potential, HSE06's valence-band top lies 0.82 eV below r²SCAN's, and its conduction-band bottom 0.31 eV above r²SCAN's, whose gap is 4.85 eV with the supercell's settings. Unless it is said below, a deep level stays put while those edges move, so its depth changes by that edge's shift.", "At a charge of +1, it has 1 B at 1.46 Å and 1 Sc at 2.29 Å, where O had 1 B at 1.38 Å, 1 Sc at 2.12 Å and 1 In at 2.18 Å (of which 1 In is now 2.42 Å away). At a charge of −1, it has 1 B at 1.40 Å and 1 Sc at 2.11 Å, where O had 1 B at 1.38 Å, 1 Sc at 2.12 Å and 1 In at 2.18 Å (of which 1 In is now 2.68 Å away), and lies 0.6 Å off the site.", "The following capture's numbers are only for information, and aren't settled, since the energy of one of its two charges isn't. At a charge of −1 the defect can capture a hole from the valence-band top, which frees 4.95 eV. The atoms then move, by 3.0 amu^½ Å in mass-weighted distance, and give 1.26 eV to phonons, so the emission peaks at 3.69 eV. Of that relaxation, 0.34 eV is the correction for the cell's size, mostly for the ions' polarisation beyond it. The motion and its forces are only those within the cell. By the forces that set off that motion, the phonons' mean energy is 62 meV, and so the Huang–Rhys factor is 20. That makes the band 0.66 eV wide at half its height in the cold, and 0.72 eV at 300 K. The two states' parabolas cross 2.7 eV up, which is the classical barrier to capture without light. Any error in HSE06's gap passes into these energies. This capture is at the level (0/−1), 4.95 eV above the valence-band top and 1.03 eV below the conduction-band bottom. That isn't among the levels above, since the state at a charge of 0 misses being stable by 0.08 eV where it comes nearest. In that state, with one unpaired electron and 53% of the atoms' spin on one In, it has 1 B at 1.42 Å and 1 Sc at 2.14 Å, where O had 1 B at 1.38 Å, 1 Sc at 2.12 Å and 1 In at 2.18 Å (of which 1 In is now 2.65 Å away), and lies 0.4 Å off the site.", "At a charge of −1, but for the move of the conduction-band bottom to HSE06's, electrons are bound hardly more deeply than in the perfect crystal, if at all, and may lie on the host. So that charge isn't counted. Whether a charge more negative than +1 is stable isn't known, since that turns on an energy that this method can't give.", "These numbers aren't settled, and are only for information. With the Fermi level at the valence-band top, the formation energy came out at 2.82 eV at a charge of 0 and 7.77 eV at −1. Counted from the valence-band top, the runs put the level (+1/−1) at 5.03 eV.", "F₂ and O₂ are taken as no richer than at 1000 K and 1 bar, and all else is at 0 K. With the Fermi level less than 2.29 eV above the valence-band top its energy is below zero, so it would form until it had pushed the Fermi level back.", "Only the nearest neighbours are listed, so longer bonds may be left out. HSE06 often makes so wide a gap too narrow, by a few tenths of an eV or, in the widest, by over 2 eV, so levels may lie further from one edge or both than is given, and one just inside the true gap may be missed. The edges' error also passes into the formation energies of charged states, and of those with a shallow or localised carrier."], "on_the_method": {"known_error": "Twenty donors' levels were 0.15 eV from measured ones on average, but the seven deeper than 0.1 eV were 0.4 off and the worst 1.4; formation energies were 0.5 eV off for Schottky and Frenkel pairs, nearly all in halides, and a like calculation of neutral oxygen vacancies was 0.8 eV off."}}, "run_times": {"this_property": ["Our DFT code, r²SCAN single point (10 atoms, 100 k-points): 7 s on 4 vCPUs (Intel Xeon Platinum 8488C).", "Our DFT code, HSE06 single point with band energies (10 atoms, 4×4×4 k-mesh, bands at 1 k-point): 16 s on 16 vCPUs (AMD EPYC).", "Our DFT code, r²SCAN single point with band energies (10 atoms, 196 k-points, bands at 4 k-points): 6 s on 4 vCPUs (Intel Xeon).", "Our DFT code, r²SCAN DFPT Γ-point phonons, permittivity and Born charges with their ground state (10 atoms, 100 k-points, further k-points of its own for the field's response): 15 s on 16 vCPUs (AMD EPYC).", "pydefect, finite-size charge corrections, 8 runs: 2 to 3 s each on 4 vCPUs (AMD EPYC), summing to 23 s.", "Its runs, timed or not, include those on the perfect crystal, and any on an element, but not those behind its hull of competing phases."]}}